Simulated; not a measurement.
{"formula": "Mg2NbRh5B2", "space_group": "P4/mbm", "property": "optical response and colour of a metal", "method": {"name": "r²SCAN", "program": "dft", "known_error": "In our tests on 21 metals, its reflectance near 633 nm missed the measured one by 4 percentage points in the median, but by 19 to 28 in copper, TiN and AuAl₂, and in an earlier test by 38 in VN."}, "notes": ["The spectrum is that of independent particles, without local fields or spin–orbit coupling. The free electrons' damping isn't calculated, but taken as 0.1 eV. The transitions between bands are smeared by 0.1 eV, and their lifetimes, which would smooth peaks and dips, are left out.", "A reflectance is a flat surface's at normal incidence, and the colour is that of its mirror reflection in daylight. They and ε are means over polarisations. The film is free-standing and has that mean ε, and the sunlight is AM1.5G. The sphere is far smaller than the wavelength, and a value for a range is a mean over photon energy. The dip is the lowest clear local minimum from 390 to 750 nm, and its place is only rough.", "The lowest plasmon is taken as the first energy at which ε₁ rises through zero with an ε₂ under 2, or under 5 if that zero is sharp. The strongest peak of energy loss can lie far higher. Over 8 eV ε₁ often grazes zero, so the plasmon can be many eV wide, and another zero could have counted. Its energy hasn't been tested against measurement."], "structure": {"cell": {"a": 9.485, "c": 2.962}, "sites": [["Mg", "4g", 0.1766, 0.6766, 0], ["Nb", "2a", 0, 0, 0], ["Rh", "2c", 0, 0.5, 0.5], ["Rh", "8j", 0.0716, 0.2196, 0.5], ["B", "4g", 0.379, 0.879, 0]], "relaxed_in": "r²SCAN", "starting_structure": "a calculated one from the Alexandria database"}, "values": {"unscreened_plasma_energy_of_free_electrons_eV": 2.98, "least_unscreened_plasma_energy_over_polarisations_eV": 2.85, "polarisation_of_plasmon_and_onset": "along c", "lowest_plasmon_eV": 8.6, "interband_onset_eV": null, "reflectance_percent": {"450 nm": 52, "550 nm": 48, "633 nm": 48, "650 nm": 49}, "permittivity_at_633_nm": {"ε1": 6.9, "ε2": 19}, "dip_in_reflectance": {"wavelength_nm": 570, "reflectance_percent": 47}, "interband_ε2": {"0.5 eV": 59, "0.75 eV": 38, "1 eV": 29, "1.25 eV": 23, "1.5 eV": 20, "2 eV": 19, "3 eV": 18, "5 eV": 9.0}, "colour_CIELAB": {"L*": 75, "a*": 0, "b*": -3, "C*": 4}, "sunlight_absorbed_by_an_opaque_piece_percent": 46, "daylight_through_a_10_nm_film_percent": 23, "width_of_hyperbolic_range_eV": 0.0, "absorption_of_a_small_sphere_in_water_um2_per_um3": {"400 to 700 nm": 11, "700 to 1350 nm": 5.7}, "mean_interband_ε2_from_800_to_2500_nm": 31}, "ground_state": {"method": "r²SCAN", "program": "dft", "energy_above_hull_meV_per_atom": 49, "magnetic_order": "none"}, "notes_on_the_results": {"notes": ["The free electrons' plasma energy is 2.98 eV (2.9 across c and 3.2 along c). The plasmon is given for light polarised along c, where the crystal conducts best. That polarisation's ε₁ first rises through zero at 1.50 eV, but with an ε₂ of 16 that is too damped to count as a plasmon. The lowest zero that is sharp, or has little loss, is the plasmon at 8.60 eV.", "For light polarised along c, the ε₂ of the transitions between bands is already over 1 at 0.3 eV, the lowest energy that is looked at, so no onset is given. A clear window, in which it stays under 1 just above the plasmon, is looked for only where the plasmon lies under 5 eV.", "At 633 nm, depending on the polarisation, it reflects 50% across c and 46% along c, a contrast of 3 points by the unrounded values.", "The absorption of a small sphere of it in water has no strong, clear peak between 0.5 and 5 eV, but rises to 59 μm² per μm³ by 5 eV. The sphere's plasmon needs ε₁ near −3.5 and a small ε₂.", "From 0.52 eV to 1.49 eV, ε₁ is negative for one polarisation and positive for another, and that is the widest of several such stretches. But to count as hyperbolic it has to be larger in size than ε₂ in both, and no such range is 0.05 eV wide. Within that stretch it comes nearest at 1.31 eV, where ε is 7.1 + 24i across c and −5.7 + 18i along c."]}, "run_times": {"this_property": ["r²SCAN single point with independent-particle optics (20 atoms, 256 k-points, 271 bands, k·p interpolation between the k-points): 6.8 min on 4 vCPUs (Intel Xeon)."]}}